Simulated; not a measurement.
{"material": "amorphous N₄₀Si₃₆W₂₄", "nominal_atomic_percent": {"N": 40.0, "Si": 36.0, "W": 24.0}, "how_its_cells_were_made": "The learned potential PET-MAD-S 1.6 cooled 6 melts of about 100 atoms (starting temperature 3100 to 3300 K) at 68 to 73 K/ps, with its pressure corrected to DFT's, to 45% of their starting temperature, and then to 300 K in a few ps. VASP, in r²SCAN at one k-point, without spin, then relaxed each glass's atoms and volume at 0 K. Springs keep nitrogen atoms from pairing while a cell is hot, so a real melt might lose that nitrogen as gas. So fast a quench leaves more disorder than a real glass has, and the composition may really crystallise or unmix. A quench can leave far fewer Si–N bonds than a sputtered film has.", "caution": "Some of these results are doubtful; see the notes after them.", "cell": "Number 1 of 6. One cell's values scatter about the glass's.", "atoms_in_the_cell": {"N": 40, "Si": 36, "W": 24}, "structure": {"method": "A learned potential's quench, relaxed in r²SCAN by VASP.", "cubic_cell_side_angstrom": 10.978, "positions_angstrom": {"N": [[3.29, 6.46, 8.69], [3.55, 5.05, 0.63], [0.59, 3.47, 6.31], [6.5, 9.54, 5.87], [2.78, 0.46, 10.53], [6.78, 1.46, 5.88], [6.78, 4.43, 7.85], [9.98, 0.59, 1.99], [7.52, 0.07, 8.3], [6.81, 7.12, 7.23], [6.97, 5.21, 3.51], [10.55, 5.48, 4.5], [3.07, 9.6, 8.77], [2.9, 0.43, 5.12], [1.64, 4.86, 2.3], [5.34, 7.27, 4.49], [2.73, 7.39, 3.32], [4.86, 0.22, 7.3], [2.47, 0.18, 2.35], [8.8, 2.36, 7.65], [6.82, 7.79, 2.24], [8.86, 3.41, 5.2], [8.18, 7.39, 4.76], [4.52, 9.74, 3.55], [9.35, 0.98, 4.93], [8.2, 2.69, 0.61], [5.61, 9.11, 8.91], [4.15, 4.84, 3.64], [3.9, 8.78, 6.31], [3.4, 2.58, 1.63], [2.99, 6.31, 5.86], [5.76, 3.71, 1.57], [9.64, 5.1, 7.26], [0.79, 1.72, 0.7], [3.01, 4.15, 7.96], [0.09, 2.88, 3.48], [7.31, 10.42, 2.66], [2.21, 1.04, 7.36], [9.08, 9.0, 6.8], [4.9, 1.53, 3.51]], "Si": [[3.76, 1.22, 6.42], [9.17, 6.16, 1.17], [5.75, 4.48, 4.51], [4.41, 9.6, 7.72], [0.28, 8.29, 8.64], [9.98, 7.22, 4.44], [6.03, 5.55, 6.76], [8.47, 4.07, 8.06], [10.24, 1.42, 8.27], [10.61, 5.0, 8.75], [5.09, 2.15, 1.86], [5.08, 8.91, 5.02], [2.4, 1.31, 1.01], [0.8, 9.13, 0.14], [10.18, 4.39, 5.8], [6.51, 0.05, 6.85], [5.82, 0.91, 0.07], [9.5, 2.41, 3.93], [8.39, 1.97, 6.02], [6.66, 4.75, 9.6], [2.37, 7.9, 6.28], [7.67, 8.24, 6.17], [4.48, 7.72, 0.38], [3.73, 5.58, 7.28], [0.59, 4.58, 0.76], [3.79, 6.41, 4.3], [5.31, 4.93, 0.42], [5.47, 2.22, 5.01], [6.89, 6.9, 3.72], [6.58, 7.63, 8.89], [10.35, 10.59, 4.61], [1.29, 8.3, 3.9], [1.6, 10.84, 6.11], [3.67, 0.29, 3.62], [3.25, 4.21, 2.2], [0.15, 4.55, 3.18]], "W": [[10.06, 2.61, 1.55], [9.09, 8.19, 10.28], [4.23, 10.12, 10.45], [10.34, 0.25, 10.92], [2.39, 4.98, 9.85], [5.74, 9.49, 1.67], [8.4, 8.93, 1.66], [0.15, 8.91, 6.2], [6.89, 6.94, 0.24], [8.24, 1.51, 9.72], [7.24, 9.97, 10.14], [1.38, 10.73, 9.06], [9.45, 10.08, 8.35], [3.09, 9.09, 1.98], [7.64, 4.29, 1.87], [0.19, 6.64, 10.51], [0.29, 2.73, 9.97], [2.28, 6.74, 1.23], [8.92, 4.25, 10.49], [0.48, 10.26, 2.41], [1.58, 2.94, 7.73], [10.66, 7.91, 2.06], [8.02, 0.7, 1.48], [2.55, 7.88, 9.74]]}}, "density": {"method": "The volume that VASP's r²SCAN gave after the learned potential's quench.", "known_error": "Against 31 measured amorphous metals it was 3% high on average, and its root-mean-square error in a change was 9%.", "g_per_cm3": 7.51}, "resistivity": {"method": "Calculated by the Kubo–Greenwood formula, in r²SCAN without spin, by our plane-wave PAW DFT code, at 500 eV on a shifted 3×3×3 mesh. The formula's delta function is broadened to a half-width of 0.1 eV at 1/e of its height. The conductivity is averaged over the axes. The structure is VASP's relaxed one, with no thermal motion, so the temperature enters only by the Fermi function. Spin–orbit coupling, localisation beyond the cell, and a real sample's impurities, voids and surfaces are left out.", "known_error": "Our check covered only alloys that are at least half metal, which this isn't. One paper's six films of Ta, W or Mo, with over half Si and N, came out at 0.4 to 1.1 of their measured values.", "cautions": ["Some of these results are doubtful; see the notes after them."], "at_300_k_microohm_cm": 1020.0, "at_other_broadenings_microohm_cm": {"0.05 eV": 1510.0, "0.2 eV": 945.0, "0.4 eV": 849.0}, "notes_on_the_results": {"cautions": ["Halving or doubling the broadening changes it by over a fifth, so it isn't converged."]}}, "density_of_states": {"method": "Our sums over the same levels, in r²SCAN without spin, by our plane-wave PAW DFT code, each broadened by exp(−x²/s²) with s = 0.15 eV, and counting both spins.", "known_error": "It wasn't checked against measurements. A measured Sommerfeld coefficient is larger than the bare one, by the electrons' coupling to vibrations and spins.", "at_the_fermi_level_per_ev_and_atom": 0.22}, "notes_on_the_results": {"caution": ["Some or all of this alloy's cells have partly unmixed, into domains about as wide as a cell. So the values can depend on the cell's size, and needn't be a uniform glass's."]}, "run_times": ["r²SCAN ground state and Kubo–Greenwood sums in our DFT code (100 atoms): 120 s on 16 vCPUs (AMD EPYC)."]}